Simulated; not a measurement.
{"formula": "LuNiGe3", "space_group": "Cmmm", "property": "Seebeck coefficient against doping and temperature", "of": {"carriers": "electrons"}, "method": {"name": "Boltzmann equation at a constant relaxation time, on HSE06's bands with spin–orbit coupling, as our own script fitted them to its levels and r²SCAN's", "program": "The DFT code and BoltzTraP2 26.3.1", "known_error": "In our tests on five undoped semimetals at 300 K, it had the wrong sign in two, and missed the measured coefficients by 8 to 79 μV/K, while it gave another, Fe₂VAl, a false gap of about 1 eV. In later tests with the DFT code on ScAs and WSi₂, whose bands overlap by over 1 eV, it had the right signs, and missed their small coefficients by up to 7 μV/K. Our only test on a doped crystal whose bands overlap by over 0.1 eV in r²SCAN was Cu₃SbSe₄, which is really a semiconductor, and there it missed measured coefficients by up to 370 μV/K."}, "notes": ["Each mass is that of one parabolic band with as many electrons and the same conductivity or Seebeck coefficient. Those are of the electrons alone, and count the undoped crystal's own among them. The Seebeck mass is null where no such band was found.", "The values without an axis are for grains of all orientations side by side.", "While one sign of carrier conducts, the coefficient depends on how the relaxation time changes with energy, and not on its length. The second set of values has scattering in proportion to the density of states, which in doped crystals missed measurements by more, nearly always falling short, and sometimes had the wrong sign. Among undoped semimetals it had the measured sign in CoSi, NbP, NbAs, TaAs and ScAs, but on r²SCAN's bands not in Fe₂VAl.", "Doping only moves the Fermi level in the static crystal's bands, which is crude at 10²¹ per cm³. Phonon drag and polarons are left out, and whether the crystal can be so doped or so heated isn't calculated."], "caution": "Some of these results are doubtful; see the notes after them.", "values": {"seebeck_coefficient_microvolt_per_K": null}, "structure": {"cell": {"a": 4.044, "b": 21.333, "c": 4.014}, "sites": [["Lu", "4i", 0, 0.1685, 0], ["Ni", "4j", 0, 0.3887, 0.5], ["Ge", "4i", 0, 0.4425, 0], ["Ge", "4j", 0, 0.0579, 0.5], ["Ge", "4j", 0, 0.2831, 0.5]], "relaxed_in": "r²SCAN", "starting_structure": "a calculated one from the Materials Project"}, "ground_state": {"method": "r²SCAN", "program": "dft", "energy_above_hull_meV_per_atom": 6, "magnetic_order": "none"}, "notes_on_the_results": {"notes": ["The interpolation misses further points by about 13 meV and puts a band edge 91 meV beyond every calculated level, which is more than our check allows. So the figures are only a guide, and aren't counted as this crystal's values.", "The bands are r²SCAN's, corrected by a fit to HSE06's own levels at 51 k-points. Near the edges the fit misses a point that is left out of it by about 15 meV, on average.", "The bands have an overlap of 3.16 eV, against an overlap of 2.30 eV in r²SCAN with spin–orbit coupling. A narrow gap or an overlap can change much with the method, and these results with it. HSE06 was made self-consistent on a thin k-mesh, which can widen a narrow gap by about 0.05 eV.", "Within 0.3 eV of their bottom, the conduction bands have minima at a point near k = (0.45, 0.99, 0.5) (2 valleys). Here k is in the reciprocal axes of the conventional cell. Valleys with a barrier of under 15 meV between them count as one.", "BoltzTraP2 interpolated the bands from 812 k-points that symmetry leaves distinct, and misses further points in and around the overlap by about 13 meV.", "If the real crystal has a gap, even HSE06 may leave it too narrow or closed, since the structure was relaxed without one, which can move the bonds that set it.", "The undoped crystal's own electrons and holes change the coefficient by 10 μV/K or more up to 10²¹ per cm³ at 300 K, up to 10²¹ at 600 K and up to 10²¹ at 900 K, and the second set's often at heavier doping and lower temperature too. Those values, of which some even have their sign reversed, hang on the overlap, and on giving electrons and holes the same relaxation time.", "The undoped values hang on the overlap, and the coefficient above all on the assumption that electrons and holes have the same relaxation time.", "No doping that was calculated gives the coefficient the carriers' own sign, so they have no power factor."]}, "run_times": {"this_property": ["r²SCAN+SOC single point with band energies, 16 runs (10 atoms, 280 k-points): from 21 s (bands at 9 k-points) to 49 s (bands at 87 k-points) on 16 vCPUs (AMD EPYC), summing to 10 min.", "Gaussian-process model of a hybrid's correction to the bands, 4 runs: 1 to 2 s each on 4 vCPUs (AMD EPYC), summing to 6 s.", "HSE06+SOC single point with band energies, 3 runs (10 atoms, 20 k-points, light settings): from 78 s (bands at 12 k-points) to 1.8 min (bands at 18 k-points) on 16 vCPUs (AMD EPYC), summing to 4.6 min.", "BoltzTraP2, band interpolation and Boltzmann transport (10 atoms, 20 bands, 812 irreducible k-points): 49 s on 4 vCPUs (AMD EPYC).", "BoltzTraP2, band interpolation and search for valleys (10 atoms, 20 bands, 812 irreducible k-points): 31 s on 4 vCPUs (AMD EPYC).", "Together these used 4.0 vCPU-hours."]}}